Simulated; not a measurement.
{"formula": "NaCuPO4", "space_group": "P2_12_12_1", "property": "electric field gradients and quadrupole couplings", "method": {"name": "r²SCAN+U (U = 3 eV on Cu)", "program": "dft", "known_error": "In our tests on 74 crystals, none a known magnet or with a U, 83 quadrupole couplings lay typically 10% from the measured ones, but small ones can be far off, and in four salts with nearly degenerate d orbitals Fe's Mössbauer splittings were mostly 1.6 to 3 times too large."}, "notes": ["The gradients are for atoms at rest. Vzz is the tensor's principal value of largest size. A coupling is the size of eQVzz/h, for the isotope's tabulated quadrupole moment Q (Stone, IAEA, INDC(NDS)-0833, 2021). A site's number counts its element's sites in the structure's order.", "The gradients are those of the magnetic state, whose order, uneven filling of the orbitals or slight distortion can give a site a gradient or an asymmetry that the structure's symmetry forbids. Where it makes a site's atoms differ, the largest is given. An NQR line leaves out the hyperfine field of that order, which would split it.", "The remaining notes are on the crystal's structure and ground state.", "A real form can lie above another if it is made at high pressure or temperature. DFT can also misrank two forms, as r²SCAN puts rutile above anatase, and hcp Co above bcc.", "In our tests on ten oxides and oxychlorides of divalent Cu, the gap in r²SCAN with a U missed measured ones by 0.4 eV on average, and was from 1.0 too narrow to 0.4 too wide.", "r²SCAN+U can choose the wrong magnetic order, or give one to a crystal that really has none."], "caution": "Some of these results are doubtful; see the notes after them.", "values": {"sites": {"Na": {"Vzz_1e21_V_per_m2": 1.0, "asymmetry": 0.64, "isotope": "23Na", "quadrupole_coupling_size_MHz": 2.52, "highest_NQR_line_MHz": 1.34}, "Cu": {"Vzz_1e21_V_per_m2": -15.4, "asymmetry": 0.64, "Vzz_axis": "at 85° to its shortest bond (to O)", "isotope": "63Cu", "quadrupole_coupling_size_MHz": 81.9, "highest_NQR_line_MHz": 43.7}, "P": {"Vzz_1e21_V_per_m2": 1.19, "asymmetry": 0.6}, "O1": {"Vzz_1e21_V_per_m2": 9.48, "asymmetry": 0.45, "isotope": "17O", "quadrupole_coupling_size_MHz": 5.87, "highest_NQR_line_MHz": 1.7}, "O2": {"Vzz_1e21_V_per_m2": 9.23, "asymmetry": 0.5, "isotope": "17O", "quadrupole_coupling_size_MHz": 5.71, "highest_NQR_line_MHz": 1.64}, "O3": {"Vzz_1e21_V_per_m2": 7.64, "asymmetry": 0.85, "isotope": "17O", "quadrupole_coupling_size_MHz": 4.73, "highest_NQR_line_MHz": 1.28}, "O4": {"Vzz_1e21_V_per_m2": 8.91, "asymmetry": 0.36, "isotope": "17O", "quadrupole_coupling_size_MHz": 5.52, "highest_NQR_line_MHz": 1.62}}}, "structure": {"cell": {"a": 4.784, "b": 7.165, "c": 9.72}, "sites": [["Na", "4a", 0.0184, 0.2308, 0.1875], ["Cu", "4a", -0.0016, 0.0649, 0.5432], ["P", "4a", 0.0679, 0.9763, 0.8666], ["O", "4a", 0.1676, 0.034, 0.7224], ["O", "4a", 0.2002, 0.7811, 0.8962], ["O", "4a", 0.2108, 0.1091, 0.971], ["O", "4a", 0.2485, 0.5216, 0.1227]], "relaxed_in": "r²SCAN+U (U = 3 eV on Cu)", "starting_structure": "a calculated one from the Materials Project"}, "ground_state": {"method": "r²SCAN+U", "program": "dft", "energy_above_hull_meV_per_atom": 7, "magnetic_order": "antiferromagnetic"}, "notes_on_the_results": {"notes": ["By Löwdin's projections, Cu's d orbitals hold 9.24 electrons, and dxy + dx²−y² − (dxz + dyz)/2 − dz² is −0.67, with z along the axis of Vzz. These counts move charge from anions to cations, so they compare only between sites with like neighbours, and to about 0.03 electron. A positive imbalance makes Vzz more positive, but uneven p orbitals, which aren't counted, often outweigh it.", "Where the asymmetry is near 1, Vzz's sign and axis say little.", "The remaining notes are on the crystal's structure and ground state.", "The crystal lies 7 meV per atom above another structure of this formula, a measured one (COD 2001497) in space group P2_1/c.", "The electrons with a U may settle in several states, and this is the lowest that a search found in this cell."]}, "run_times": {"this_property": ["r²SCAN+U single point with electric field gradients (28 atoms, 120 k-points, spin-polarised): 72 s on 16 vCPUs (AMD EPYC).", "r²SCAN+U single point (28 atoms, 120 k-points, spin-polarised): 98 s on 16 vCPUs (AMD EPYC).", "Together these used 45 vCPU-minutes."]}}